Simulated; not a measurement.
{"property": "adsorption energy", "adsorbate": "PH3", "adsorbate_name": "phosphine", "adsorbate_formula": "H3P", "surface": "TiN(111), with a full layer of O in the places of the next N, and H on one O in three", "series": ["Adsorption of the hydrides of Si, P, S and Cl on TiN(111), with a full layer of O in the places of the next N, and H on one O in three, changing the element", "Adsorption of the hydrides of group 15 on TiN(111), with a full layer of O in the places of the next N, and H on one O in three, changing the element", "Adsorption of PH3 on the metals, nitrides and oxides that meet in selective deposition, changing the surface", "Adsorption of PH3 on TiN(111), changing how the surface is ended"], "definition": "The energy of the slab with one adsorbate, less those of the relaxed clean slab and the free adsorbate, so that a negative one means binding. It has no zero-point, thermal or spin–orbit term.", "method": "Plane-wave PAW DFT, with a dipole correction and Gaussian smearing of 0.2 eV, extrapolated to none. r²SCAN+rVV10 relaxed the slabs at a cutoff of 570 eV with a shifted 2×2 mesh, and their energies are single points with a shifted 3×3 mesh. rev-vdW-DF2 and vdW-DF2 each relaxed the lowest structure and its references again, with no search of its own (so a looser form may be lower in it) and with the slab scaled to its own lattice, at 510 eV (570 for vdW-DF2). The free adsorbate is in a box, at Γ with 0.01 eV of smearing. The DFT code's cutoffs are the middle of a smooth edge, and its single points have its search for lower electronic states. The slab's runs have no spin.", "slab": "The slab was cut from the bulk crystal, with 7 atomic layers, of which 4 are Ti. The lowest 3 are held at the bulk's places. A held layer of O covers its back. Its cell has 48 Ti, 36 N, 24 O and 4 H, and one adsorbate on one side, which is 1.08 per nm².", "search": "The learned potential PET-MAD with D3 and another learned potential proposed poses from 208 starts and 48 further moves. DFT took a few steps in 10 trials, and went on to relax 4. The search was for the whole molecule, and didn't look for its reactions, whose products may lie much lower. Starts were put in contact, so a barrier may lie between the gas and a structure here.", "known_errors": "This sort of face wasn't checked against measurements. On others r²SCAN+rVV10 mostly bound small adsorbates too strongly, with mean errors of 23% for atoms, radicals and CO on bare metals, 31% for other molecules there and 41% on bare conducting compounds. Against the RPA on its own structures, on Cu, Ru, Mo and TiN, r²SCAN+rVV10 bound molecules more strongly by 0.42 eV on average (44%, in 38 cases), and atoms and radicals by 0.45 eV (12%, in 17). rev-vdW-DF2 did so by 21% and 13%. In 70 random cases, two searches that were at least as thorough as this one differed by over 0.05 eV in five (by up to 1.2 eV, or about 50%), and in a sixth only one of them found a minimum with the molecule whole. So a lower structure is missed in a few per cent or more. In 25 cases, 1.3 to 2 times the area moved the energy by 0.02 eV on average (1%), and 0.19 at most. On ten metallic faces two more held layers moved CO's and O's energies by 0.06 eV on average (2%), and by 0.13 at most.", "notes": ["The full, ordered layer is an idealised ending."], "adsorption_energy_eV": {"r²SCAN+rVV10": -0.36, "rev-vdW-DF2": -0.34, "vdW-DF2": -0.33}, "agreement": "The 3 functionals agree on the sign. They span 0.03 eV, or 8% of r²SCAN+rVV10's value.", "in_r²SCAN+rVV10": {"geometry": {"about": "A bond here is a distance within 0.4 Å of the sum of two covalent radii, or 0.3 Å with H.", "binding": "No atom of it is within bonding distance of the surface, and it has no ordinary hydrogen bond.", "pair_that_comes_nearest_to_a_bond_ang": {"adsorbate P to surface H": 2.37}, "height_of_its_lowest_P_over_the_outermost_O_ang": 2.79, "its_most_changed_bonds_free_and_adsorbed_ang": {"P–H": [[1.419, 1.413], [1.419, 1.413], [1.419, 1.419]]}, "largest_move_in_the_slab_but_for_H_ang": {"O": 0.02}, "shortest_distance_to_its_periodic_images_ang": 8.31}, "parts_of_the_energy_eV": {"straining_the_slab": 0.02, "straining_the_adsorbate": 0.01, "joining_the_two_in_those_shapes": -0.39}, "rVV10's_term_within_the_whole_eV": -0.15, "bader_charges_e": {"net_on_the_adsorbate's_atoms": 0.05}, "dipole_of_the_free_adsorbate_debye": 0.64, "work_function_clean_and_covered_eV": [3.53, 3.36], "vibrations": {"about": "Harmonic and unscaled. The slab is fixed. Modes against the surface are rough, and those under 100 cm⁻¹ aren't listed.", "free_per_cm": [2404, 2403, 2392, 1132, 1132, 1000], "adsorbed_per_cm": [2440, 2430, 2395, 1124, 1114, 979, 246, 184, 141, 101], "change_of_zero_point_energy_on_adsorption_eV": 0.05}, "structure": {"about": "In Å, from the slab's nearest atom, with z along the outward normal.", "cell_ang": [[10.347, 0.0, 0.0], [-5.174, 8.961, 0.0], [0.0, 0.0, 27.0]], "adsorbate": ["P -1.21 -1.01 1.76", "H -1.32 -2.40 1.52", "H -1.06 -1.14 3.17", "H -2.61 -0.78 1.81"], "nearest_atoms_of_the_slab": ["H 0.00 0.00 0.00", "H -2.49 -4.42 0.01", "O -2.46 -1.41 -1.06", "O 0.11 -2.90 -1.06", "H -5.08 0.08 0.01", "O 0.12 0.08 -0.97", "O -2.47 -4.40 -0.95", "Ti -1.56 -2.83 -2.08", "O -2.47 1.57 -1.06", "O -5.06 0.08 -0.95"]}}, "as_the_other_functionals_relaxed_it": {"rev-vdW-DF2": {"lattice_longer_by_percent": 0.1, "distance_from_its_P_to_H_ang": 2.35}, "vdW-DF2": {"lattice_longer_by_percent": 2.5, "distance_from_its_P_to_H_ang": 2.53}}, "orbital_levels_from_the_vacuum_eV": {"about": "An empty level within 1.2 eV of the vacuum is left out.", "r²SCAN+rVV10": {"free_adsorbate": {"highest_filled": -6.95}}}, "runs_below": "They are those on the slab with its adsorbate, and any that ran out of memory. The references' had like inputs, and are left out with their warnings. The first steps were stopped after six on purpose, which the DFT code can call a failure.", "run_times": ["relaxations with a learned potential, and not DFT (116 atoms): 27 s on one shared H100.", "search for poses with the learned potential PET-MAD-S 1.6.0 and D3 (116 atoms): 1,293 s on 16 vCPUs (AMD EPYC).", "r²SCAN+rVV10 first steps from several poses in the DFT code, 3 runs (116 atoms): 463 to 861 s each on 8 vCPUs (AMD EPYC).", "r²SCAN+rVV10 relaxation, 3 runs (116 atoms): 95 to 457 s each on 8 vCPUs (AMD EPYC, Intel Xeon).", "r²SCAN+rVV10 forces at displaced structures, for vibrations, in the DFT code (116 atoms): 2,075 s on 8 vCPUs (AMD EPYC).", "r²SCAN+rVV10 single point, 2 runs (116 atoms): 549 to 674 s each on 8 vCPUs (AMD EPYC).", "rev-vdW-DF2 relaxation (116 atoms): 262 s on 8 vCPUs (Intel Xeon).", "rev-vdW-DF2 single point (116 atoms): 120 s on 8 vCPUs (AMD EPYC).", "vdW-DF2 relaxation (116 atoms): 248 s on 8 vCPUs (AMD EPYC).", "vdW-DF2 single point (116 atoms): 191 s on 8 vCPUs (AMD EPYC)."]}